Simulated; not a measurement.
{"material": "amorphous SiO₂/largely crystalline HfO₂ with an oxide layer of 75% Nb and 25% Be", "family": "dipole layers between amorphous silica and largely crystalline hafnia", "design": {"dopant": "Nb", "codopant": "Be", "share": 25}, "added_cations_1e14_per_cm2": {"Be": 1.81, "Nb": 5.44}, "method": "Learned potentials made this structure. NEP89 quenched the two films, and PET-MAD relaxed them, and then, with every mass set to 25 u, melted the middle of the stack at 5000 K, held it at 3200 K for 4.5 ps, cooled it to 1400 K in 9 ps and then to 100 K, and relaxed it. r²SCAN at 500 eV (PAW, Γ point, dipole correction) then relaxed it for up to 12 steps, towards 0.12 eV/Å. Atoms tagged 0 stayed where the potentials put them, and those tagged 2 moved as one body. The undoped stacks' and crystalline oxides' values were calculated beforehand in the DFT code, with the same PAW files. A threshold shift is the vacuum step of a blank, which is the same stack with a layer of HfO₂, less this stack's.", "check_against_measurements": "This method missed its check: for six elements, differences between mean shifts were 0.32 V off, where 0.25 was allowed and predicting no change gives 0.44. That supports a large change's direction, and not its size. The other quantities are unchecked. No measured shift was compared for Be. No measured shift was compared for Nb.", "limits": "There is no silicon channel, gate metal or fixed charge, and the layer was put at the interface by hand. The potentials have no explicit long-range electrostatics. PET-MAD's energies favour large dipoles more than r²SCAN's do, so it probably exaggerates differences between layers. The slab's free faces can set its gap. The melt's height is fixed by an assumed volume for each oxide, which the added thickness mostly repeats.", "note": "This is one small glass. Its step scatters from glass to glass by 0.6 to 1.2 V, depending on the layer, so only the mean of many is a prediction. A state's shares are as the DFT code divides it among the atoms, and another division would give other shares.", "zero_of_the_shifts": "The blank only adds HfO₂ to HfO₂, which should shift nothing, yet its vacuum step lies 0.26 ± 0.05 V from that of the stack with no layer, for an unknown cause. So the zero of these shifts is unsure by about that much, and those from the blank were mostly more negative than the measured ones. This layer's mean shift is negative from the blank and positive from the stack with no layer, so the calculation doesn't show which way it moves a threshold.", "threshold_shift_of_all_cells_V": {"mean": -0.161, "standard_error": 0.064, "cells": 128, "mean_from_the_stack_with_no_layer": 0.104}, "r2SCAN": {"vacuum_step_hafnia_less_silica_eV": -2.061, "slab_gap_eV": 3.426, "highest_filled_state_shares": {"O": 0.95, "Si": 0.02, "Hf": 0.01, "Nb": 0.02, "Be": 0.01}, "lowest_empty_state_shares": {"O": 0.31, "Si": 0.01, "Hf": 0.02, "Nb": 0.66, "Be": 0.0}, "threshold_shift_V": 0.117, "largest_force_left_eV_per_angstrom": 0.068, "dopants": {"Be": {"effective_coordination_number": 3.46, "oxygen_bond_angstrom": 1.587, "share_of_its_oxygens_on_Si": 0.0, "share_of_its_oxygens_on_Hf": 0.57}, "Nb": {"effective_coordination_number": 4.33, "oxygen_bond_angstrom": 1.89, "share_of_its_oxygens_on_Si": 0.33, "share_of_its_oxygens_on_Hf": 0.5}}, "Si_O_Si_bridges": 44, "oxygens_on_one_Si": 8, "O_O_bonds": 0}, "structure_from_the_learned_potentials": {"cell_angstrom": [10.5, 10.5, 30.0], "elements": "O O O O O Si Si O Si Si Si Si O O O O O O Si O O O Si O Si Si O Si Si O O O O O O Si O O O O Si O O O O Si Si Si O O O Si Si Si O O O O O O O Si O O O Si O O Si Si O O Hf Hf O Hf Hf O Hf O O O O O Hf O O O O Hf O O Hf Hf Hf Hf Hf O Hf O O Hf Hf O O O O O O O O Hf O O Hf O Hf O O O O O Hf O O Hf O O O O O Hf O O O O Hf O Hf O O O Hf O Nb Nb O O O Be O Nb O Be O O O O O O O O Nb O O Nb O O Nb", "tags": "1110001010101101001111000100110001011100111010110101001111011100011100002121211222111211111221211111222121112222222222212111111221222111211212221111111111111111111111111", "positions_angstrom": [[7.393, 0.705, 10.049], [1.07, 8.006, 9.677], [9.456, 8.664, 13.022], [3.056, 2.138, 5.602], [9.836, 2.84, 7.895], [6.588, 8.017, 8.851], [9.329, 7.01, 12.684], [6.633, 6.939, 7.647], [2.677, 8.236, 9.584], [5.746, 5.693, 7.159], [5.701, 3.501, 11.65], [9.728, 3.36, 6.34], [9.348, 9.486, 10.605], [3.843, 6.644, 18.764], [7.892, 8.933, 8.697], [2.918, 1.194, 11.286], [4.562, 0.267, 6.769], [6.863, 2.815, 7.835], [6.497, 6.576, 11.685], [1.123, 2.632, 12.568], [7.103, 2.719, 11.939], [6.642, 7.2, 10.222], [1.737, 2.535, 6.435], [1.404, 1.349, 7.512], [3.181, 6.99, 7.015], [0.632, 6.523, 10.196], [0.522, 5.616, 8.844], [4.098, 9.515, 7.636], [9.589, 10.012, 12.087], [4.149, 8.444, 14.467], [2.936, 9.624, 8.787], [5.341, 8.984, 8.525], [10.031, 4.957, 6.465], [0.551, 0.176, 12.095], [1.696, 6.51, 6.614], [1.317, 1.456, 11.45], [3.301, 8.109, 11.065], [3.569, 6.241, 13.101], [3.284, 7.019, 8.649], [5.412, 4.876, 8.521], [4.146, 1.286, 12.38], [0.609, 1.746, 10.009], [5.844, 5.09, 11.658], [1.871, 3.975, 7.204], [4.534, 2.872, 12.6], [6.883, 3.196, 6.24], [2.555, 7.151, 12.205], [0.92, 3.009, 14.129], [3.531, 8.483, 6.513], [1.759, 6.054, 11.28], [0.426, 2.668, 5.48], [4.734, 7.151, 13.754], [5.512, 3.273, 8.635], [0.095, 1.511, 8.467], [9.855, 6.655, 11.185], [7.838, 6.454, 12.555], [1.826, 8.16, 13.225], [5.326, 8.569, 16.94], [6.562, 4.777, 6.11], [5.577, 0.579, 11.962], [8.385, 0.556, 12.393], [8.497, 10.18, 9.435], [9.449, 0.382, 8.369], [4.343, 6.039, 6.435], [8.344, 2.953, 5.632], [7.086, 1.121, 11.601], [5.337, 2.923, 10.171], [5.629, 7.64, 12.505], [0.892, 5.282, 7.305], [4.426, 1.811, 6.393], [4.299, 2.592, 7.816], [5.72, 2.302, 5.545], [7.411, 1.774, 24.09], [0.61, 2.811, 20.454], [2.158, 0.63, 24.51], [0.378, 8.034, 20.35], [3.911, 1.781, 24.09], [5.816, 9.512, 20.817], [9.038, 10.471, 18.755], [2.155, 5.884, 24.518], [0.408, 3.034, 22.511], [9.158, 8.324, 24.459], [3.67, 9.564, 18.805], [7.504, 4.69, 19.23], [3.997, 2.82, 20.412], [5.663, 0.63, 24.513], [5.85, 2.954, 18.703], [0.799, 10.088, 14.65], [2.384, 1.627, 20.457], [7.24, 2.988, 20.373], [7.762, 8.932, 18.646], [0.406, 5.559, 22.703], [3.906, 7.034, 24.087], [1.932, 0.134, 19.079], [9.159, 9.692, 22.981], [5.468, 5.324, 19.021], [7.48, 8.097, 20.384], [9.235, 3.788, 20.754], [9.411, 5.255, 18.986], [6.436, 5.944, 17.419], [9.156, 5.882, 24.52], [0.408, 1.777, 24.091], [5.66, 9.695, 22.985], [5.525, 1.651, 20.871], [5.658, 5.886, 24.517], [2.097, 9.479, 20.821], [2.128, 2.562, 15.147], [2.231, 4.217, 20.864], [7.411, 0.309, 22.692], [5.658, 3.072, 24.465], [9.159, 3.069, 24.473], [2.158, 9.698, 22.981], [2.155, 8.325, 24.453], [0.407, 8.285, 22.5], [7.409, 7.031, 24.09], [0.407, 0.312, 22.695], [9.158, 4.441, 22.998], [7.418, 3.032, 22.512], [5.654, 8.326, 24.459], [0.051, 1.255, 19.404], [3.909, 8.286, 22.501], [0.476, 6.614, 18.813], [9.814, 8.923, 15.327], [9.725, 10.42, 16.776], [8.166, 7.892, 15.903], [2.158, 5.537, 19.159], [5.78, 6.969, 20.241], [7.413, 8.281, 22.503], [3.907, 5.558, 22.704], [7.724, 1.053, 19.997], [3.912, 0.312, 22.697], [5.658, 4.446, 22.995], [2.16, 3.071, 24.465], [8.326, 10.338, 14.741], [9.054, 6.782, 20.351], [0.561, 4.061, 18.922], [0.406, 7.033, 24.087], [7.082, 2.273, 15.339], [3.928, 8.147, 20.239], [9.157, 0.625, 24.511], [9.194, 9.392, 20.833], [7.41, 5.558, 22.704], [2.155, 4.444, 22.994], [3.91, 3.034, 22.508], [0.338, 5.8, 15.725], [6.442, 7.355, 16.265], [10.052, 2.381, 14.773], [2.21, 6.99, 20.614], [5.188, 0.581, 17.118], [6.366, 0.441, 20.51], [0.694, 7.576, 16.077], [8.72, 1.324, 15.635], [9.53, 5.23, 16.885], [4.266, 9.7, 17.264], [5.534, 4.268, 20.879], [0.41, 9.32, 18.813], [2.467, 1.782, 17.83], [9.858, 6.533, 14.125], [0.915, 4.599, 14.321], [7.985, 1.507, 17.513], [1.926, 4.956, 16.831], [4.639, 3.267, 16.298], [2.608, 9.63, 14.548], [2.944, 9.842, 16.335], [3.531, 0.572, 13.694], [2.85, 3.216, 16.764], [5.676, 6.386, 14.812], [3.671, 4.096, 18.739], [6.076, 2.092, 16.993]]}, "structure_after_r2SCAN": {"cell_angstrom": [10.5, 10.5, 30.0], "elements": "O O O O O Si Si O Si Si Si Si O O O O O O Si O O O Si O Si Si O Si Si O O O O O O Si O O O O Si O O O O Si Si Si O O O Si Si Si O O O O O O O Si O O O Si O O Si Si O O Hf Hf O Hf Hf O Hf O O O O O Hf O O O O Hf O O Hf Hf Hf Hf Hf O Hf O O Hf Hf O O O O O O O O Hf O O Hf O Hf O O O O O Hf O O Hf O O O O O Hf O O O O Hf O Hf O O O Hf O Nb Nb O O O Be O Nb O Be O O O O O O O O Nb O O Nb O O Nb", "tags": "1110001010101101001111000100110001011100111010110101001111011100011100002121211222111211111221211111222121112222222222212111111221222111211212221111111111111111111111111", "positions_angstrom": [[7.394, 0.673, 10.093], [1.1, 7.987, 9.734], [9.468, 8.551, 12.969], [3.056, 2.138, 5.602], [9.836, 2.84, 7.895], [6.588, 8.017, 8.851], [9.386, 6.891, 12.704], [6.633, 6.939, 7.647], [2.701, 8.237, 9.595], [5.746, 5.693, 7.159], [5.692, 3.441, 11.659], [9.728, 3.36, 6.34], [9.371, 9.48, 10.589], [3.82, 6.272, 18.897], [7.892, 8.933, 8.697], [2.874, 1.14, 11.328], [4.562, 0.267, 6.769], [6.863, 2.815, 7.835], [6.56, 6.504, 11.669], [1.053, 2.542, 12.632], [7.075, 2.637, 11.989], [6.677, 7.176, 10.217], [1.737, 2.535, 6.435], [1.404, 1.349, 7.512], [3.181, 6.99, 7.015], [0.703, 6.479, 10.21], [0.522, 5.616, 8.844], [4.098, 9.515, 7.636], [9.56, 9.941, 12.097], [4.232, 8.386, 14.457], [2.936, 9.624, 8.787], [5.341, 8.984, 8.525], [10.031, 4.957, 6.465], [0.517, 0.117, 12.168], [1.696, 6.51, 6.614], [1.274, 1.392, 11.487], [3.362, 8.102, 11.062], [3.676, 6.198, 13.069], [3.284, 7.019, 8.649], [5.412, 4.876, 8.521], [4.107, 1.223, 12.418], [0.583, 1.697, 10.036], [5.872, 5.032, 11.652], [1.871, 3.975, 7.204], [4.507, 2.815, 12.595], [6.883, 3.196, 6.24], [2.651, 7.104, 12.188], [0.772, 2.779, 14.21], [3.531, 8.483, 6.513], [1.874, 6.008, 11.245], [0.426, 2.668, 5.48], [4.834, 7.103, 13.749], [5.512, 3.273, 8.635], [0.095, 1.511, 8.467], [9.954, 6.536, 11.232], [7.908, 6.316, 12.525], [1.897, 8.071, 13.231], [5.298, 8.189, 17.036], [6.562, 4.777, 6.11], [5.535, 0.513, 11.989], [8.322, 0.426, 12.461], [8.501, 10.176, 9.438], [9.449, 0.382, 8.369], [4.343, 6.039, 6.435], [8.344, 2.953, 5.632], [7.054, 1.042, 11.65], [5.356, 2.894, 10.166], [5.75, 7.594, 12.52], [0.892, 5.282, 7.305], [4.426, 1.811, 6.393], [4.299, 2.592, 7.816], [5.72, 2.302, 5.545], [7.394, 1.41, 24.22], [0.592, 2.441, 20.574], [2.142, 0.266, 24.64], [0.361, 7.707, 20.482], [3.894, 1.417, 24.22], [5.802, 9.17, 20.942], [9.008, 10.127, 18.831], [2.138, 5.52, 24.648], [0.391, 2.67, 22.641], [9.142, 7.96, 24.589], [3.618, 9.16, 18.896], [7.488, 4.42, 19.404], [3.97, 2.485, 20.546], [5.646, 0.266, 24.643], [5.878, 2.687, 18.788], [0.802, 9.794, 14.799], [2.377, 1.284, 20.519], [7.216, 2.651, 20.487], [7.747, 8.576, 18.784], [0.389, 5.195, 22.833], [3.889, 6.67, 24.218], [1.899, -0.232, 19.174], [9.142, 9.328, 23.111], [5.46, 4.958, 19.091], [7.473, 7.745, 20.52], [9.219, 3.423, 20.877], [9.4, 4.913, 19.152], [6.326, 5.487, 17.413], [9.139, 5.518, 24.65], [0.391, 1.413, 24.221], [5.643, 9.331, 23.115], [5.494, 1.305, 20.951], [5.641, 5.522, 24.647], [2.06, 9.141, 20.94], [2.01, 2.405, 15.224], [2.215, 3.86, 21.005], [7.394, -0.055, 22.822], [5.641, 2.708, 24.595], [9.142, 2.705, 24.603], [2.141, 9.334, 23.111], [2.138, 7.961, 24.584], [0.39, 7.921, 22.631], [7.392, 6.667, 24.22], [0.39, -0.052, 22.825], [9.141, 4.077, 23.128], [7.401, 2.668, 22.642], [5.638, 7.962, 24.59], [0.019, 0.886, 19.543], [3.892, 7.922, 22.631], [0.468, 6.262, 18.982], [9.81, 8.524, 15.256], [9.652, 10.054, 16.856], [8.191, 7.584, 16.13], [2.143, 5.194, 19.318], [5.78, 6.626, 20.316], [7.396, 7.917, 22.633], [3.89, 5.194, 22.834], [7.691, 0.714, 20.094], [3.895, -0.052, 22.827], [5.641, 4.082, 23.125], [2.143, 2.708, 24.595], [8.304, 9.938, 14.777], [9.05, 6.442, 20.515], [0.553, 3.703, 19.055], [0.39, 6.669, 24.217], [7.005, 1.783, 15.433], [3.926, 7.782, 20.347], [9.14, 0.261, 24.641], [9.18, 9.044, 20.971], [7.393, 5.194, 22.834], [2.138, 4.081, 23.124], [3.893, 2.67, 22.638], [0.328, 5.513, 15.963], [6.464, 7.011, 16.378], [9.97, 1.993, 14.793], [2.207, 6.647, 20.758], [5.223, 0.202, 17.41], [6.333, 0.097, 20.593], [0.658, 7.286, 16.256], [8.698, 0.904, 15.716], [9.469, 4.951, 17.066], [4.266, 9.345, 17.374], [5.502, 3.923, 20.999], [0.381, 8.964, 18.919], [2.35, 1.423, 17.875], [9.901, 6.555, 14.207], [0.591, 4.36, 14.453], [7.994, 1.196, 17.617], [1.866, 4.669, 16.94], [4.568, 2.811, 16.411], [2.642, 9.498, 14.596], [3.012, 9.612, 16.392], [3.485, 0.504, 13.734], [2.793, 2.875, 16.876], [5.753, 6.269, 14.782], [3.612, 3.713, 18.83], [6.078, 1.712, 17.123]]}, "run_times": ["melt and quench of 2 cells with the learned potential PET-MAD, 64 runs (169 atoms): 3,645 to 6,798 s each on 4 vCPUs (AMD EPYC).", "r²SCAN relaxation, 128 runs (169 atoms): 113 to 1,267 s each on 16 vCPUs (AMD EPYC, Intel Xeon).", "HSE06 single point, 4 runs (169 atoms): 490 to 841 s each on 16 vCPUs (AMD EPYC, Intel Xeon)."]}